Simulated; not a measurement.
{"formula": "Ta4Nb3Re", "space_group": "P4/mmm", "property": "Bader charges", "method": {"name": "r²SCAN, with Bader's analysis of the density", "program": "our DFT code", "known_error": "In our tests on over 100 crystals, our DFT code's and VASP's mean charges of an element differed by 0.01 e in the median, and by about 0.3 e at most, in perchlorates, where our DFT code's match a calculation with all the electrons."}, "notes": ["Sites are numbered by element in the order of the structure's list, and are given only where an element's atoms differ by 0.05 e or more.", "A Bader charge is not an oxidation state: in a salt it's usually smaller, and in an alloy it also counts how the atoms share the space.", "Our own script averages the atoms' charges, and gives any maximum of the density on a bond between two like atoms of a non-metal or metalloid to those atoms.", "Electrons between the atoms, as in an electride, count as an atom's unless the density has a maximum there.", "The values leave out spin–orbit coupling."], "structure": {"cell": {"a": 3.25, "c": 13.261}, "sites": [["Ta", "2g", 0, 0, 0.1277], ["Ta", "2g", 0, 0, 0.3823], ["Nb", "1c", 0.5, 0.5, 0], ["Nb", "2h", 0.5, 0.5, 0.2524], ["Re", "1d", 0.5, 0.5, 0.5]], "relaxed_in": "r²SCAN", "starting_structure": "a calculated one from the Alexandria database"}, "values": {"mean_charges_e": {"Ta": 0.24, "Nb": 0.12, "Re": -1.3}, "charges_of_unlike_sites_e": {"Ta1": -0.1, "Ta2": 0.58}, "mean_basin_volumes_Å3": {"Ta": 17.2, "Nb": 16.9, "Re": 20.5}}, "ground_state": {"method": "r²SCAN", "program": "our DFT code", "energy_above_hull_meV_per_atom": 24, "magnetic_order": "none"}, "run_times": {"this_property": ["Our DFT code, r²SCAN single point with Bader charges (8 atoms, 676 k-points): 58 s on 4 vCPUs (Intel Xeon)."]}}